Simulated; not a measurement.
{"formula": "Mg2In8Al", "space_group": "P4/mmm", "property": "electric field gradients and quadrupole couplings", "method": {"name": "r²SCAN", "program": "dft", "known_error": "In our tests on 74 crystals, 83 quadrupole couplings of various elements lay typically 10% from the measured ones, and within 25% four times in five, though small ones can be far off."}, "notes": ["Spin–orbit coupling is left out, which can move the gradients at and beside In. In our tests it moved some heavy elements' by next to nothing, and Bi's in Bi₂Se₃ by over half."], "caution": "Some of these results are doubtful; see the notes after them.", "structure": {"cell": {"a": 4.568, "c": 12.922}, "sites": [["Mg", "2g", 0, 0, 0.3252], ["In", "2e", 0, 0.5, 0.5], ["In", "2h", 0.5, 0.5, 0.3172], ["In", "4i", 0, 0.5, 0.1416], ["Al", "1a", 0, 0, 0]], "relaxed_in": "r²SCAN", "starting_structure": "a calculated one from the Alexandria database"}, "values": {"sites": null}, "ground_state": {"method": "r²SCAN", "program": "dft", "energy_above_hull_meV_per_atom": 47, "magnetic_order": "none"}, "notes_on_the_results": {"notes": ["The gradients are for atoms at rest. Vzz is the tensor's principal value of largest size, in 10²¹ V/m², and η its asymmetry. C_Q is the size of eQVzz/h, for ²⁷Al, which has spin 5/2 and Q = +146.6 mb (Stone, IAEA, INDC(NDS)-0833, 2021). A site's number counts its element's sites in the structure's order. None is given as a value, since a gradient at Al didn't settle.", "The gradient at Al didn't settle, since its Vzz of about +0.12 changes by 0.10 on a coarser mesh of k-points.", "Vzz at other sites: Mg +0.13, In1 +3.47, In2 +3.58, In3 +5.85 (with η = 0.84, so of unsure sign).", "At another element's site that isn't called unsure, a coarser mesh of k-points may change the gradient by up to a quarter, or by 0.04 × 10²¹ V/m² where it is small."]}, "run_times": {"this_property": ["r²SCAN single point with electric field gradients (11 atoms, 726 k-points): 7 s on 16 vCPUs (AMD EPYC).", "r²SCAN single point with electric field gradients (11 atoms, 324 k-points): 16 s on 4 vCPUs (AMD EPYC).", "Together these used 2.9 vCPU-minutes."]}}